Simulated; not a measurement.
{"formula": "Ca3IrZn3", "space_group": "C2/m", "property": "Bader charges", "method": {"name": "r²SCAN, with Bader's analysis of the density", "program": "our DFT code", "known_error": "In our tests on over 100 crystals, our DFT code's and VASP's mean charges of an element differed by 0.01 e in the median, and by about 0.3 e at most, in perchlorates, where our DFT code's match a calculation with all the electrons."}, "notes": ["Sites are numbered by element in the order of the structure's list, and are given only where an element's atoms differ by 0.05 e or more.", "A Bader charge is not an oxidation state: in a salt it's usually smaller, and in an alloy it also counts how the atoms share the space.", "Our own script averages the atoms' charges, and gives any maximum of the density on a bond between two like atoms of a non-metal or metalloid to those atoms.", "Electrons between the atoms, as in an electride, count as an atom's unless the density has a maximum there.", "The values leave out spin–orbit coupling."], "values": {"mean_charges_e": {"Ca": 1.33, "Ir": -1.79, "Zn": -0.74}, "charges_of_unlike_sites_e": {"Ca1": 1.37, "Ca2": 1.3, "Ca3": 1.32, "Zn1": -0.08, "Zn2": -1.24, "Zn3": -0.88}, "mean_basin_volumes_Å3": {"Ca": 15.8, "Ir": 31.7, "Zn": 28.3}}, "structure": {"cell": {"a": 10.743, "b": 4.18, "c": 15.233, "beta": 106.45}, "sites": [["Ca", "4i", 0.0225, 0, 0.3885], ["Ca", "4i", 0.1118, 0, 0.9223], ["Ca", "4i", 0.2544, 0, 0.246], ["Ir", "4i", 0.277, 0, 0.6214], ["Zn", "4i", 0.3229, 0, 0.4635], ["Zn", "4i", 0.4046, 0, 0.9227], ["Zn", "4i", 0.4512, 0, 0.7676]], "relaxed_in": "r²SCAN", "starting_structure": "a calculated one from the Alexandria database"}, "ground_state": {"method": "r²SCAN", "program": "our DFT code", "energy_above_hull_meV_per_atom": 33, "magnetic_order": "none"}, "run_times": {"this_property": ["Our DFT code, r²SCAN single point with Bader charges (14 atoms, 288 k-points): 24 s on 16 vCPUs (AMD EPYC)."]}}